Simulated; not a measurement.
{"material": "amorphous Si₅₆B₄₄ oxynitride with 22% N", "nominal_atomic_percent": {"B": 16.9, "N": 13.55, "O": 48.04, "Si": 21.51}, "how_its_cells_were_made": "The learned potential PET-MAD-S 1.6 cooled 6 melts of about 100 atoms (starting temperature 4000 to 4500 K) at 110 to 120 K/ps, with its pressure corrected to DFT's, to 45% of their starting temperature, and then to 300 K in a few ps. VASP, in r²SCAN+rVV10 without spin, then relaxed each glass's atoms and volume at 0 K. Springs kept the hot anions from pairing. So fast a quench leaves more disorder than a real glass has, and the composition may really crystallise or unmix.", "caution": "Some of these results are doubtful; see the notes after them.", "cell": "Number 3 of 6. One cell's values scatter about the glass's.", "atoms_in_the_cell": {"B": 17, "N": 13, "O": 48, "Si": 21}, "structure": {"method": "A learned potential's quench, last relaxed in r²SCAN+rVV10 by our DFT code.", "cubic_cell_side_angstrom": 11.233, "positions_angstrom": {"B": [[9.29, 6.62, 0.43], [7.39, 10.05, 0.81], [4.79, 5.6, 6.06], [0.36, 11.2, 10.47], [1.21, 2.98, 4.5], [10.06, 5.52, 2.61], [9.74, 8.07, 9.7], [8.26, 0.83, 4.55], [3.86, 1.95, 1.79], [4.86, 3.12, 6.91], [9.68, 8.66, 7.9], [3.79, 6.64, 10.79], [1.12, 4.32, 2.38], [8.39, 7.17, 2.95], [2.68, 0.09, 2.64], [10.59, 4.52, 4.64], [5.03, 4.57, 10.49]], "N": [[8.9, 7.66, 8.59], [0.07, 3.57, 5.13], [7.79, 3.29, 9.72], [0.02, 10.82, 0.41], [4.15, 9.25, 5.28], [4.58, 5.82, 2.36], [3.96, 0.63, 2.19], [3.97, 3.17, 1.48], [10.9, 4.42, 2.12], [3.84, 5.23, 10.98], [8.85, 8.29, 3.81], [9.43, 9.21, 6.58], [9.32, 6.52, 1.93]], "O": [[10.21, 2.4, 8.73], [10.53, 9.03, 8.98], [9.91, 5.49, 4.05], [8.75, 5.63, 10.89], [2.59, 11.17, 6.7], [4.15, 7.19, 9.6], [8.8, 0.93, 10.43], [5.26, 10.85, 6.71], [6.28, 10.54, 1.42], [7.98, 2.13, 4.27], [4.68, 8.65, 2.7], [1.64, 3.43, 3.27], [8.35, 0.5, 5.86], [2.0, 5.1, 1.69], [3.71, 8.96, 7.89], [0.73, 0.43, 9.33], [3.89, 2.17, 6.93], [6.42, 4.11, 3.47], [8.44, 3.36, 1.97], [6.03, 2.89, 7.59], [2.0, 1.98, 5.03], [1.34, 2.12, 7.54], [10.42, 1.62, 2.16], [7.15, 6.63, 3.11], [9.83, 7.71, 11.01], [5.06, 3.33, 9.91], [2.65, 7.6, 3.32], [10.67, 10.3, 2.91], [3.41, 7.48, 0.6], [8.24, 10.84, 8.27], [6.21, 5.26, 10.71], [4.67, 4.25, 6.19], [7.96, 6.99, 6.24], [7.4, 5.52, 8.44], [10.6, 0.36, 7.13], [1.55, 0.74, 2.28], [5.75, 11.12, 4.05], [8.38, 11.1, 3.6], [7.41, 10.0, 10.66], [6.19, 7.86, 8.06], [4.29, 6.43, 7.04], [2.55, 10.21, 3.39], [8.46, 9.57, 1.51], [6.97, 9.25, 5.43], [6.35, 0.99, 9.49], [6.39, 1.72, 2.26], [5.36, 6.11, 4.93], [10.12, 3.05, 11.2]], "Si": [[5.89, 5.64, 3.46], [7.29, 2.85, 2.99], [7.61, 4.96, 9.96], [6.3, 2.58, 9.16], [9.23, 2.44, 10.02], [5.64, 0.31, 2.5], [3.58, 4.74, 1.38], [3.79, 10.09, 6.75], [3.83, 7.33, 2.16], [7.56, 7.0, 7.83], [9.14, 9.79, 2.98], [3.45, 8.95, 3.8], [8.34, 8.39, 5.48], [2.46, 1.56, 6.52], [10.0, 3.07, 1.58], [0.07, 1.37, 8.15], [4.58, 7.6, 8.13], [0.04, 0.23, 1.92], [5.66, 10.11, 5.3], [7.66, 0.04, 9.7], [9.16, 10.88, 6.94]]}}, "density": {"method": "The volume that VASP's r²SCAN+rVV10 gave after the learned potential's quench.", "known_error": "It was 4% from the measured density (root mean square) in 45 oxide glasses and dense films.", "g_per_cm3": 2.02}, "thermal_conductivity": {"method": "Calculated by the harmonic theory of Allen and Feldman, in r²SCAN+rVV10 without spin, by our plane-wave PAW DFT code. That relaxed the cell's atoms again at its volume, to 0.003 eV/Å, and found its force constants by perturbation theory, at 500 eV and Γ. They were interpolated to 4×4×4 wavevectors, with the long-ranged forces of the Born charges. A mode's diffusivity sums its couplings to the others by the heat flux, and we gave that sum's delta function a Gaussian's standard deviation of 1.8 meV, which is four spacings of the lower half of the modes. The modes have Bose–Einstein statistics, and the structure is frozen at every temperature. Anharmonicity, the long free paths of sound waves, any electrons' heat and a film's interfaces are left out.", "known_error": "It usually reads low, and it failed its check on films. For about 55 bulk oxide glasses at room temperature, it gave a median 0.8 of the measured value, and 0.65 to 1.1 for eight in ten. About a quarter of those were measured as diffusivities, which we multiplied by our own heat capacities. For 19 oxide and nitride films the median was 0.8 too, but that range was 0.5 to 1.6, and it predicted the changes between one laboratory's films no better than assuming none. In–Zn and In–Ga–Zn oxides read 0.45 to 0.75, and no oxide of Hf or Zr could be checked. Other temperatures are nearly unchecked, and the cold values can be much lower still, as Si₃N₄'s was at 100 K.", "at_300_k_w_per_m_k": 0.694, "along_x_y_and_z_at_300_k_w_per_m_k": [0.559, 0.696, 0.826], "by_temperature_w_per_m_k": {"100 K": 0.327, "150 K": 0.46, "200 K": 0.559, "250 K": 0.635, "300 K": 0.694, "400 K": 0.78, "500 K": 0.837, "600 K": 0.877}}, "dielectric_response": {"method": "Perturbation theory in r²SCAN+rVV10 by our DFT code, on a shifted 2×2×2 mesh, with the ions' part from the harmonic modes at Γ. One soft mode can dominate that part in a cell.", "known_error": "These weren't themselves checked against measurements. In 356 oxide cells both constants were a median 2% above those of a method in VASP, whose static constant erred by about 25% against measured oxides. That one was 1.6 to 1.8 times too high for five of nine films with much La or Zr, and only 0.4 to 0.6 of the four highest measured constants, those of Nb₂O₅, SrTa₂O₆, LaLuO₃ and a bismuth borate.", "electronic_dielectric_constant": 2.29, "static_dielectric_constant": 3.82, "mean_born_charges_e": {"B": 2.08, "N": -1.87, "O": -1.62, "Si": 3.18}}, "notes_on_the_results": {"caution": ["In this cell, as last relaxed in r²SCAN+rVV10 by our DFT code, boron has only two neighbours within 2 Å at 3 of 17 sites. The learned potential's fast quench often leaves such atoms, which a real glass needn't have. In r²SCAN+rVV10, cells with them typically have a harmonic mode at 1,800 to 2,100 cm⁻¹, which cells without them lack."]}, "run_times": ["r²SCAN+rVV10 relaxation, perturbation theory with a field and Allen–Feldman sums in our DFT code (99 atoms): 418 s on 16 vCPUs (Intel Xeon)."]}